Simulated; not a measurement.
{"material": "amorphous SiO₂/largely crystalline HfO₂ with an oxide layer of 75% Ba and 25% Gd", "family": "dipole layers between amorphous silica and largely crystalline hafnia", "design": {"dopant": "Gd", "codopant": "Ba", "share": 75}, "added_cations_1e14_per_cm2": {"Ba": 5.44, "Gd": 1.81}, "method": "Learned potentials made this structure. NEP89 quenched the two films, and PET-MAD relaxed them, and then, with every mass set to 25 u, melted the middle of the stack at 5000 K, held it at 3200 K for 4.5 ps, cooled it to 1400 K in 9 ps and then to 100 K, and relaxed it. r²SCAN in VASP at 420 eV (PAW, Γ point, dipole correction) then relaxed it for up to 12 steps, towards 0.12 eV/Å. Atoms tagged 0 stayed where the potentials put them, and those tagged 2 moved as one body. A threshold shift is the vacuum step of a blank, which is the same stack with a layer of HfO₂, less this stack's. The learned potential is poor for open 4f shells, so it melted Y in place of Gd, and only the DFT relaxation tells the two apart. There Gd is trivalent, with its 4f electrons held in the core, so their levels are left out of the gap. Our DFT code has no PAW file of Eu, Gd or Yb with 4f in the core, so VASP calculated these cells. The undoped ones are our DFT code's.", "check_against_measurements": "This method missed its check: for six elements, differences between mean shifts were 0.32 V off, where 0.25 was allowed and predicting no change gives 0.44. That supports a large change's direction, and not its size. The other quantities are unchecked. No measured shift was compared for Ba. Measured with Gd alone, in other stacks: about −0.35 V from a cap of unknown dose, though +0.11 V without the gate's silicon overlayer (Caraveo-Frescas et al., Applied Physics Letters, 2012).", "limits": "There is no silicon channel, gate metal or fixed charge, and the layer was put at the interface by hand. The potentials have no explicit long-range electrostatics. PET-MAD's energies favour large dipoles more than r²SCAN's do, so it probably exaggerates differences between layers. The slab's free faces can set its gap. The melt's height is fixed by an assumed volume for each oxide, which the added thickness mostly repeats.", "note": "This is one small glass. Its step scatters from glass to glass by 0.6 to 1.2 V, depending on the layer, so only the mean of many is a prediction. A state's shares are of its weight inside VASP's PAW spheres, and another division would give other shares.", "zero_of_the_shifts": "The blank only adds HfO₂ to HfO₂, which should shift nothing, yet its vacuum step lies 0.26 ± 0.05 V from that of the stack with no layer, for an unknown cause. So the zero of these shifts is unsure by about that much, and those from the blank were mostly more negative than the measured ones.", "threshold_shift_of_all_cells_V": {"mean": -1.005, "standard_error": 0.079, "cells": 126, "mean_from_the_stack_with_no_layer": -0.74}, "r2SCAN": {"vacuum_step_hafnia_less_silica_eV": -0.931, "slab_gap_eV": 4.074, "highest_filled_state_shares": {"O": 0.98, "Si": 0.0, "Hf": 0.0, "Ba": 0.01, "Gd": 0.0}, "lowest_empty_state_shares": {"O": 0.43, "Si": 0.13, "Hf": 0.09, "Ba": 0.14, "Gd": 0.2}, "threshold_shift_V": -1.072, "largest_force_left_eV_per_angstrom": 0.12, "dopants": {"Ba": {"effective_coordination_number": 4.53, "oxygen_bond_angstrom": 2.664, "share_of_its_oxygens_on_Si": 0.75, "share_of_its_oxygens_on_Hf": 0.38}, "Gd": {"effective_coordination_number": 4.75, "oxygen_bond_angstrom": 2.235, "share_of_its_oxygens_on_Si": 0.7, "share_of_its_oxygens_on_Hf": 0.3}}, "Si_O_Si_bridges": 39, "oxygens_on_one_Si": 18, "O_O_bonds": 0}, "structure_from_the_learned_potentials": {"cell_angstrom": [10.5, 10.5, 30.0], "elements": "O O Si O Si Si Si O O O O Si O O O O O O O Si O Si O Si O Si Si O O Si O Si O O O O O Si O O Si O Si Si O O Si O O O O Si Si O O O Si O Si O O O O O O O O Si O Si Si O Hf O O Hf O Hf O O Hf O Hf O O O O O Hf Hf O O Hf O O O O Hf O O Hf O O O O O O O Hf Hf O O O O Hf O Hf O Hf Hf O O Hf Hf Hf O O Hf O O Hf O Hf O O O O Hf O Hf O O O O O Ba O Ba Ba Gd Gd O O Ba O O O O Ba Ba O", "tags": "01110001101101101001010101101101101111000100010111111011000110001001110122111111122221211221121121211211112212212122222112221121222221112211212111111111111111111", "positions_angstrom": [[1.367, 3.552, 9.073], [1.444, 5.505, 10.904], [5.444, 6.444, 11.909], [10.362, 7.602, 13.836], [2.68, 0.043, 7.278], [1.785, 3.06, 7.576], [7.221, 2.867, 5.961], [4.147, 9.635, 13.362], [9.659, 9.013, 11.663], [1.906, 1.447, 7.509], [2.569, 0.071, 15.248], [3.602, 0.482, 14.101], [5.672, 4.278, 8.664], [0.516, 5.83, 15.715], [5.756, 7.989, 12.345], [3.459, 10.0, 8.624], [9.855, 3.845, 10.922], [0.466, 3.497, 6.651], [2.461, 7.602, 8.603], [9.117, 8.579, 17.483], [6.526, 1.433, 5.56], [0.045, 4.589, 16.716], [8.234, 2.994, 7.314], [4.966, 9.375, 11.922], [9.153, 5.465, 6.584], [0.499, 6.168, 14.152], [6.795, 4.98, 9.587], [6.089, 9.77, 6.794], [5.758, 0.239, 11.663], [1.409, 1.633, 12.258], [8.081, 5.749, 8.902], [0.617, 9.223, 11.006], [6.096, 6.174, 10.44], [5.876, 3.805, 6.174], [1.61, 8.041, 11.525], [10.276, 4.813, 13.506], [2.831, 1.366, 12.956], [0.88, 4.013, 10.545], [10.291, 7.312, 7.897], [7.688, 7.738, 7.372], [4.943, 3.433, 7.485], [7.908, 7.5, 17.069], [8.811, 6.591, 7.704], [9.366, 3.856, 6.431], [3.839, 0.305, 6.13], [3.962, 8.828, 10.737], [5.399, 0.698, 6.526], [10.406, 3.245, 15.662], [5.826, 5.407, 17.208], [1.352, 4.43, 17.618], [8.364, 3.17, 13.853], [2.224, 6.551, 11.858], [6.38, 6.931, 17.457], [5.242, 8.067, 8.584], [7.146, 3.787, 10.632], [3.806, 6.301, 11.686], [3.756, 8.474, 9.155], [8.5, 3.417, 5.042], [6.584, 8.789, 7.961], [1.805, 2.944, 11.423], [5.959, 5.236, 12.843], [1.533, 9.385, 6.981], [3.312, 3.668, 7.274], [7.314, 9.8, 9.01], [0.263, 2.054, 13.364], [0.505, 9.265, 9.374], [5.182, 1.82, 7.717], [9.048, 8.227, 13.019], [8.302, 6.914, 12.528], [9.937, 3.292, 14.096], [1.046, 8.33, 8.16], [0.983, 0.278, 11.473], [8.471, 9.603, 23.424], [4.973, 0.538, 24.951], [5.296, 7.947, 16.878], [1.582, 0.152, 19.591], [1.551, 1.561, 21.1], [4.987, 5.305, 19.548], [8.454, 9.304, 21.285], [4.962, 9.295, 21.282], [10.199, 2.461, 20.929], [10.218, 5.47, 23.142], [1.467, 4.351, 23.428], [3.221, 0.215, 23.139], [3.219, 5.462, 23.133], [8.43, 9.369, 13.941], [10.221, 0.22, 23.131], [6.588, 6.73, 19.103], [1.556, 5.187, 19.574], [6.721, 6.938, 24.524], [1.469, 0.537, 24.952], [3.424, 3.977, 19.26], [5.027, 0.119, 19.443], [1.466, 2.979, 24.902], [1.293, 9.276, 21.123], [10.24, 3.849, 19.56], [4.966, 2.98, 24.906], [8.68, 5.164, 19.559], [3.219, 2.936, 22.946], [6.808, 4.108, 19.31], [6.753, 2.695, 20.815], [8.468, 5.79, 24.958], [3.228, 6.495, 19.142], [1.642, 4.083, 21.28], [1.516, 6.767, 21.04], [10.193, 0.951, 19.45], [10.22, 8.193, 22.945], [6.72, 8.192, 22.941], [6.693, 7.978, 20.841], [10.221, 6.94, 24.53], [4.97, 5.789, 24.947], [4.973, 6.744, 21.01], [10.221, 2.944, 22.944], [8.394, 1.493, 21.111], [3.221, 6.935, 24.521], [3.22, 8.188, 22.937], [10.222, 1.687, 24.526], [6.722, 0.219, 23.134], [6.721, 1.685, 24.529], [3.297, 2.706, 20.845], [4.871, 0.438, 17.437], [8.471, 0.537, 24.952], [1.47, 9.602, 23.423], [3.22, 1.685, 24.53], [10.198, 7.786, 20.807], [5.023, 4.09, 21.259], [8.47, 8.232, 24.898], [3.239, 7.88, 20.804], [4.969, 8.23, 24.895], [8.472, 2.979, 24.9], [4.97, 4.347, 23.427], [6.721, 5.466, 23.136], [8.47, 4.354, 23.43], [9.522, 8.759, 19.088], [6.645, 9.339, 19.358], [8.42, 6.716, 20.926], [1.472, 8.23, 24.896], [4.972, 9.601, 23.423], [5.029, 1.541, 20.962], [8.353, 0.058, 19.563], [1.472, 5.789, 24.953], [3.208, 1.369, 19.237], [6.715, 2.94, 22.949], [10.356, 6.357, 19.258], [3.255, 9.269, 19.324], [8.076, 0.85, 10.464], [1.965, 6.221, 13.45], [10.393, 0.068, 15.452], [6.374, 9.714, 15.491], [8.24, 4.836, 12.242], [3.128, 1.468, 16.992], [1.545, 0.193, 17.588], [8.448, 4.043, 21.303], [4.988, 2.877, 12.173], [6.82, 1.405, 19.125], [4.718, 1.492, 14.693], [10.441, 8.388, 16.643], [8.465, 10.107, 17.311], [6.997, 3.234, 16.794], [2.616, 8.094, 16.967], [9.066, 4.722, 17.382]]}, "structure_after_r2SCAN": {"cell_angstrom": [10.5, 10.5, 30.0], "elements": "O O Si O Si Si Si O O O O Si O O O O O O O Si O Si O Si O Si Si O O Si O Si O O O O O Si O O Si O Si Si O O Si O O O O Si Si O O O Si O Si O O O O O O O O Si O Si Si O Hf O O Hf O Hf O O Hf O Hf O O O O O Hf Hf O O Hf O O O O Hf O O Hf O O O O O O O Hf Hf O O O O Hf O Hf O Hf Hf O O Hf Hf Hf O O Hf O O Hf O Hf O O O O Hf O Hf O O O O O Ba O Ba Ba Gd Gd O O Ba O O O O Ba Ba O", "tags": "01110001101101101001010101101101101111000100010111111011000110001001110122111111122221211221121121211211112212212122222112221121222221112211212111111111111111111", "positions_angstrom": [[1.367, 3.552, 9.073], [1.453, 5.321, 11.019], [5.471, 6.331, 11.944], [10.308, 7.256, 13.856], [2.68, 0.043, 7.278], [1.785, 3.06, 7.576], [7.221, 2.867, 5.961], [4.146, 9.51, 13.362], [9.776, 8.948, 11.755], [1.906, 1.447, 7.509], [2.592, -0.063, 15.26], [3.682, 0.348, 14.17], [5.672, 4.278, 8.664], [0.516, 5.41, 15.756], [5.763, 7.876, 12.388], [3.459, 10.0, 8.624], [9.9, 3.597, 10.936], [0.466, 3.497, 6.651], [2.461, 7.602, 8.603], [9.188, 7.999, 17.466], [6.526, 1.433, 5.56], [0.067, 4.116, 16.711], [8.234, 2.994, 7.314], [4.991, 9.262, 11.944], [9.153, 5.465, 6.584], [0.506, 5.862, 14.213], [6.808, 4.946, 9.582], [6.089, 9.77, 6.794], [5.82, 0.108, 11.688], [1.553, 1.451, 12.271], [8.081, 5.749, 8.902], [0.703, 9.099, 11.017], [6.087, 6.103, 10.458], [5.876, 3.805, 6.174], [1.631, 7.854, 11.513], [10.323, 4.512, 13.513], [2.958, 1.326, 13.055], [0.924, 3.839, 10.592], [10.291, 7.312, 7.897], [7.688, 7.738, 7.372], [4.943, 3.433, 7.485], [7.989, 6.911, 17.041], [8.811, 6.591, 7.704], [9.366, 3.856, 6.431], [3.839, 0.305, 6.13], [3.974, 8.762, 10.744], [5.399, 0.698, 6.526], [10.355, 2.851, 15.596], [5.903, 4.784, 17.225], [1.392, 3.869, 17.577], [8.372, 2.861, 13.706], [2.243, 6.388, 11.936], [6.484, 6.306, 17.475], [5.242, 8.067, 8.584], [7.186, 3.713, 10.573], [3.829, 6.186, 11.774], [3.756, 8.474, 9.155], [8.5, 3.417, 5.042], [6.584, 8.789, 7.961], [1.881, 2.745, 11.384], [6.032, 5.137, 12.872], [1.533, 9.385, 6.981], [3.312, 3.668, 7.274], [7.314, 9.8, 9.01], [0.314, 1.775, 13.295], [0.505, 9.265, 9.374], [5.182, 1.82, 7.717], [9.098, 8.03, 12.997], [8.342, 6.809, 12.315], [9.938, 2.964, 14.019], [1.046, 8.33, 8.16], [1.248, 0.073, 11.493], [8.572, 8.901, 23.416], [5.074, -0.163, 24.943], [5.38, 7.334, 16.943], [1.677, -0.509, 19.65], [1.626, 0.914, 21.12], [5.082, 4.634, 19.528], [8.558, 8.619, 21.29], [5.051, 8.606, 21.286], [10.268, 1.78, 20.931], [10.319, 4.769, 23.135], [1.567, 3.65, 23.42], [3.322, -0.487, 23.132], [3.32, 4.76, 23.125], [8.462, 9.09, 14.001], [10.322, -0.482, 23.124], [6.727, 6.062, 19.111], [1.64, 4.529, 19.573], [6.821, 6.236, 24.517], [1.569, -0.165, 24.945], [3.54, 3.256, 19.195], [5.121, -0.541, 19.48], [1.567, 2.277, 24.894], [1.38, 8.598, 21.143], [10.344, 3.18, 19.565], [5.066, 2.279, 24.898], [8.771, 4.505, 19.584], [3.319, 2.235, 22.938], [6.901, 3.444, 19.326], [6.843, 2.02, 20.828], [8.568, 5.089, 24.951], [3.325, 5.805, 19.152], [1.782, 3.434, 21.267], [1.615, 6.104, 21.017], [10.281, 0.262, 19.492], [10.32, 7.492, 22.938], [6.82, 7.49, 22.934], [6.799, 7.3, 20.848], [10.321, 6.239, 24.522], [5.07, 5.087, 24.94], [5.085, 6.069, 20.982], [10.322, 2.242, 22.937], [8.472, 0.814, 21.126], [3.321, 6.234, 24.513], [3.32, 7.486, 22.929], [10.322, 0.985, 24.518], [6.822, -0.482, 23.126], [6.821, 0.983, 24.522], [3.395, 2.048, 20.863], [4.927, -0.145, 17.487], [8.572, -0.165, 24.944], [1.57, 8.9, 23.416], [3.321, 0.984, 24.522], [10.284, 7.121, 20.81], [5.099, 3.421, 21.247], [8.57, 7.531, 24.89], [3.347, 7.19, 20.812], [5.07, 7.528, 24.887], [8.572, 2.277, 24.892], [5.07, 3.646, 23.419], [6.821, 4.765, 23.128], [8.571, 3.652, 23.422], [9.587, 8.086, 19.082], [6.735, 8.679, 19.394], [8.521, 6.042, 20.947], [1.573, 7.529, 24.888], [5.072, 8.9, 23.416], [5.139, 0.871, 20.996], [8.436, -0.608, 19.588], [1.573, 5.088, 24.946], [3.318, 0.662, 19.355], [6.816, 2.238, 22.941], [10.448, 5.687, 19.291], [3.336, 8.59, 19.35], [8.135, 0.804, 10.519], [1.979, 6.039, 13.532], [10.49, -0.348, 15.55], [6.383, 9.153, 15.528], [8.302, 4.69, 12.208], [3.212, 1.061, 17.156], [1.677, -0.384, 17.652], [8.549, 3.35, 21.303], [5.159, 2.703, 12.354], [6.904, 0.74, 19.151], [4.86, 1.247, 14.813], [10.521, 7.898, 16.62], [8.52, 9.525, 17.36], [7.028, 2.573, 16.852], [2.717, 7.521, 17.028], [9.111, 4.182, 17.436]]}, "run_times": ["melt and quench of 2 cells with the learned potential PET-MAD, 64 runs (161 atoms): 1,948 to 7,378 s each on 4 vCPUs (AMD EPYC, Intel Xeon).", "r²SCAN relaxation in VASP, 126 runs (161 atoms): 1,208 to 7,001 s each on 16 vCPUs (AMD EPYC, Intel Xeon).", "HSE06 single point in VASP, 4 runs (161 atoms): 1,937 to 2,268 s each on 16 vCPUs (AMD EPYC)."]}